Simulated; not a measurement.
{"formula": "La2Pd4Al3", "space_group": "Cmce", "property": "plasma frequency and Fermi velocity", "method": {"name": "r²SCAN", "program": "The DFT code and BoltzTraP2 26.3.1", "known_error": "In our tests on 28 metals, its plasma frequencies missed the measured ones by 13% in the median and were mostly too high, most of all in the magnets Fe and FeSn, at 1.7 and 2.6 times the measured."}, "notes": ["BoltzTraP2 interpolated the bands from 5018 irreducible k-points. The sums over the Fermi surface are at 300 K, without spin–orbit coupling. The plasma frequency is Drude's, unscreened. All electrons are taken to have one mean free path λ, which isn't calculated. Correlations that make electrons heavier are left out."], "structure": {"cell": {"a": 5.771, "b": 16.048, "c": 7.498}, "sites": [["La", "8f", 0, 0.1072, 0.4175], ["Pd", "8e", 0.25, 0.432, 0.25], ["Pd", "8f", 0, 0.1826, 0.0172], ["Al", "4a", 0, 0, 0], ["Al", "8e", 0.25, 0.2694, 0.25]], "relaxed_in": "r²SCAN", "starting_structure": "a calculated one from the Alexandria database"}, "values": {"plasma_frequency_eV": 2.39, "rms_fermi_velocity_1e5_m_per_s": 2.51, "resistivity_times_mean_free_path_1e-16_ohm_m2": 24.2, "lowest_plasma_frequency_eV": 2.2, "highest_plasma_frequency_eV": 2.56, "resistivity_times_mean_free_path_along_best_axis_1e-16_ohm_m2": 21.4, "resistivity_times_mean_free_path_along_worst_axis_1e-16_ohm_m2": 27.8}, "ground_state": {"method": "r²SCAN", "program": "dft", "energy_above_hull_meV_per_atom": 30, "magnetic_order": "none"}, "notes_on_the_results": {"notes": ["The plasma frequency is 2.56 eV along a, 2.39 along c and 2.20 along b, with a root mean square of 2.39. On their own k-mesh, these sums have 0.67 states per eV and atom at the Fermi level.", "The resistivity times λ is 21.4 × 10⁻¹⁶ Ω m² along a, 24.2 along c and 27.8 along b, with a harmonic mean of 24.2."]}, "run_times": {"this_property": ["r²SCAN single point with band energies, 19 runs (18 atoms, 144 k-points): from 18 s (bands at 116 k-points) to 3.7 min (bands at 717 k-points) on 16 vCPUs, summing to 16 min.", "BoltzTraP2, band interpolation and Boltzmann transport, 5 runs (18 atoms): from 4 s (7 bands, 50 irreducible k-points) to 17 s (8 bands, 1,881 irreducible k-points) on 4 vCPUs (AMD EPYC), summing to 35 s.", "BoltzTraP2, band interpolation and Boltzmann transport (18 atoms, 8 bands, 5,018 irreducible k-points): 81 s on 32 vCPUs (AMD EPYC).", "Together these used 5.1 vCPU-hours."]}}